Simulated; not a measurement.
{"fragment": "AlH2(Me-amd)", "formula": "AlC4H11N2", "abbreviations": {"Me-amd": "N,N'-dimethylacetamidinate, C4H9N2"}, "face": "Al₃Sc(111)", "about": "Part of a network of reactions for the thermal atomic layer deposition of Al3Sc on itself. The slab was cut from the crystal at rev-vdW-DF2's lattice (a = 4.094 Å), and is 7.3 Å thick, with its lowest 50% of atoms held and Al and Sc outermost. In rev-vdW-DF2 it had the lowest surface energy of 9 endings of 5 low-index faces that aren't polar, each in its smallest cell, at chemical potentials midway between those of the film's equilibria with its two neighbouring solids. In rev-vdW-DF2's tests of this slab with Cl, CO and an adatom, a finer k-mesh than the energies' moved an energy of adsorption by up to 0.03 eV (2.3%), a wider cell (where the site was the same) by 0.04 eV (2.8%), and more held layers by 0.11 eV (7.6%), where the percentages are of those energies' mean size.", "method": "Plane-wave PAW DFT. rev-vdW-DF2 made the structures and vibrations, from starts that learned potentials proposed, and r²SCAN+rVV10, optB88-vdW and RPBE are single points on those structures. optB88-vdW is close kin to rev-vdW-DF2, so their agreement shows little, and RPBE has no dispersion, so it binds large fragments too weakly. A star marks what is adsorbed. Each fragment is alone in its cell on a clean face, where a film that grows is crowded and rough. Energies are electronic, with no zero-point energy unless they say so. The slab is Al48Sc16, with its lowest 32 atoms held, in a cell of 1.16 nm² by 27.5 Å, with a dipole correction. Its k-mesh is 2×2 shifted for structures and 3×3 shifted for energies, which are extrapolated from a Gaussian smearing of 0.2 eV. Each energy had a search for lower electronic states. rev-vdW-DF2's also tested for a magnet, and the other methods have spin only where it found one. Free molecules and solids were relaxed in rev-vdW-DF2 too, in cells and meshes of their own, and each method has one cutoff for them and the slab. Atoms count as bonded within 1.22 times the sum of their covalent radii plus 0.1 Å, and hollows of different stacking aren't told apart. Wavenumbers are with the slab held still, so by the reduced mass the stretch of a bond to one of its atoms is too low, by up to about half where that atom is much the lighter.", "search": "The learned potential PET-MAD relaxed 112 starts, which were made by docking it at random sites. It then tried 96 changes to the lowest. Another learned potential relaxed 144 more starts. DFT relaxed 5 of the proposed structures.", "known_errors": ["Against 9 binding energies of H, O and small molecules on Ru, Rh and Ir, derived from measurements, the mean absolute error was 0.33 eV (29% of the mean size) in rev-vdW-DF2, 0.49 (43%) in r²SCAN+rVV10, 0.33 (29%) in optB88-vdW and 0.29 (25%) in RPBE. In rev-vdW-DF2, all of them were too strong. RPBE's error is mostly that of NH₃ and two alkanes, which it binds too weakly or not at all. In rev-vdW-DF2, 7 differences between them of over 0.2 eV (0.61 on average) were 25% off, and 100% had the right sign. So rev-vdW-DF2 missed our pass mark (0.2 eV and 25%, with differences under 50% off and 85% right in sign). Trends between faces are barely tested. No measured case had a halogen, a precursor or a large ligand, or was on Mo or a compound.", "In all 26 whole reactions that were checked against tabulated enthalpies (of metal halides, carbonyls and RuO₄), all four methods put the way from the gaseous precursor to the film too far uphill, by a mean 1.6 to 1.9 eV a molecule (47% to 57% of the mean size). Their spread doesn't show this error, and how it's shared among the steps is unknown.", "A random 75 early fragments were searched again, about three times as hard and from another seed. In rev-vdW-DF2 that found a state over 0.1 eV lower (3% of a mean formation energy) in 6 of them, by at most 0.8 eV. The larger ones among them had had about 50 to 65 starts on PET-MAD, where later ones have 112."], "first_starts_that_became_something_else_on_PET-MAD": {"AlH(Me-amd)* + H*": 57, "Al(Me-amd)* + 2 H*": 1}, "adsorption_energy_eV": {"reaction": "AlH2(Me-amd)(g) → AlH2(Me-amd)*", "rev-vdW-DF2": -1.47, "r²SCAN+rVV10": -1.56, "optB88-vdW": -1.49, "RPBE": 0.35, "range": "1.91 eV, 157% of their mean size (0.09 eV without RPBE)", "signs": "differ, but only by RPBE's"}, "formation_energy_eV": {"reaction": "Al(solid) + 4 CH4(g) + 2 NH3(g) → AlH2(Me-amd)* + 5.5 H2(g)", "rev-vdW-DF2": 2.63, "r²SCAN+rVV10": 3.19, "optB88-vdW": 2.34, "RPBE": 5.33, "range": "2.99 eV, 89% of their mean size (0.85 eV without RPBE)", "signs": "agree"}, "desorption": {"about": "Whole, by detailed balance with an ideal gas, assuming that every collision sticks with no barrier, on 15 sites a nm². It may react sooner. The adsorbate's atoms vibrate harmonically on a rigid slab, with imaginary modes and those under 50 cm⁻¹ raised to that, which understates the entropy of what is loosely bound.", "°C": [200, 300, 400], "rev-vdW-DF2_zero_point_change_on_adsorbing_eV": -0.0, "free_energy_of_adsorption_at_10_Pa_eV": {"rev-vdW-DF2": [0.12, 0.46, 0.8], "r²SCAN+rVV10": [0.03, 0.37, 0.7], "optB88-vdW": [0.1, 0.44, 0.78]}, "log10_rate_constant_per_s": {"rev-vdW-DF2": [5.2, 7.9, 9.8], "r²SCAN+rVV10": [4.2, 7.1, 9.1], "optB88-vdW": [5.0, 7.7, 9.6], "range": [1.0, 0.8, 0.7]}, "unbound_at_this_structure_or_too_weakly_bound_for_a_rate_in": ["RPBE"]}, "in_rev-vdW-DF2": {"bonded": "Al to 2 Al and 1 Sc; C to 1 Sc; H to 1 Sc (×2); N to 1 Al and 1 Sc; C to 1 Al; N to 1 Al", "bonds_to_the_slab_Å": {"Al1–Al(s)": [2.67, 3.05], "Al1–Sc(s)": [2.92], "C2–Sc(s)": [2.72], "H5–Sc(s)": [2.27], "N6–Al(s)": [2.04], "N6–Sc(s)": [2.42], "C7–Al(s)": [2.1], "N12–Al(s)": [2.07], "H18–Sc(s)": [2.02]}, "own_bonds_Å": {"Al1–N6": 2.27, "C2–N6": 1.47, "N6–C7": 1.52, "C7–C8": 1.52, "Al1–N12": 1.95, "C7–N12": 1.52, "N12–C13": 1.47, "Al1–H17": 1.6, "Al1–H18": 1.69}, "bader_charge_e": -1.77, "bader_charges_e": {"Al1": 2.05, "C2": 0.28, "N6": -1.45, "C7": -0.03, "C8": 0.02, "N12": -1.47, "C13": 0.31}, "work_function_eV": {"clean": 4.43, "with_it": 3.96}, "d_band_centre_of_the_bonded_atoms_when_clean_eV": 1.95, "largest_move_of_a_slab_atom_Å": 0.24, "wavenumbers_cm-1": "93 99 134 158 173 203 211 227 258 263 272 283 333 342 389 417 447 497 516 538 607 652 738 741 994 1021 1048 1058 1062 1078 1096 1098 1113 1158 1349 1374 1391 1398 1416 1435 1438 1455 1463 1489 1836 2615 2862 2907 2953 2968 2982 2992 3006 3023", "poses_and_their_eV_above_it_on_the_structures_mesh": [["Al to 2 Al and 1 Sc; C to 1 Sc; H to 1 Sc (×2); N to 1 Al and 1 Sc; C to 1 Al; N to 1 Al", 0.0], ["Al to 2 Al and 1 Sc; H to 1 Sc; H to 1 Al", 0.01]], "structure_Å": "Al1 0.00 0.00 2.18; C2 -2.09 -2.21 2.44; H3 -2.79 -1.36 2.45; H4 -1.75 -2.38 3.47; H5 -2.70 -3.13 2.18; N6 -0.99 -1.94 1.52; C7 0.35 -2.61 1.78; C8 0.34 -3.56 2.96; H9 0.17 -3.07 3.93; H10 1.30 -4.09 3.02; H11 -0.43 -4.34 2.82; N12 1.30 -1.44 1.97; C13 2.40 -1.63 2.92; H14 3.05 -2.49 2.64; H15 3.04 -0.73 2.91; H16 2.05 -1.79 3.95; H17 -0.73 0.15 3.59; H18 0.90 1.37 1.78; Sc(s) 0.57 1.62 -0.19; Al(s) -0.99 -0.80 -0.17; Al(s) 2.01 -0.94 0.10; Sc(s) -2.24 -3.31 -0.03; Al(s) 0.70 -3.58 -0.05"}, "doubts": ["Some of these results are doubtful; see the notes after them."], "notes_on_the_results": {"doubts": ["In DFT 3 of its 5 starts didn't stay whole, and the lowest of those became AlH(Me-amd)* + H*, so this minimum may be a high and short-lived one, whose energy is no guide to how strongly the face binds it."]}, "run_times": ["a search for a fragment's poses with the learned potential PET-MAD (82 atoms): 1,131 s on 16 vCPUs (AMD EPYC).", "relaxations with a learned potential, and not DFT (82 atoms): 32 s on one shared H100.", "rev-vdW-DF2 relaxation of a slab, 6 runs (64 to 82 atoms): 17 to 425 s each on 16 vCPUs (AMD EPYC, Intel Xeon).", "rev-vdW-DF2 single point on a slab, with a search for lower electronic states, 4 runs (64 to 82 atoms): 16 to 307 s each on 16 vCPUs (AMD EPYC).", "r²SCAN+rVV10 single point on a slab, with a search for lower electronic states, 2 runs (64 to 82 atoms): 87 to 122 s each on 16 vCPUs (AMD EPYC).", "optB88-vdW single point on a slab, with a search for lower electronic states, 2 runs (64 to 82 atoms): 23 to 55 s each on 16 vCPUs (AMD EPYC).", "RPBE single point on a slab, with a search for lower electronic states, 2 runs (64 to 82 atoms): 19 to 36 s each on 16 vCPUs (AMD EPYC).", "rev-vdW-DF2 force constants of an adsorbate by finite differences in the DFT code, 3 runs (82 atoms): 410 to 544 s each on 16 vCPUs (AMD EPYC)."]}